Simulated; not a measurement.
{"material": "amorphous SiO₂/largely crystalline HfO₂ with an oxide layer of 50% Be and 50% P", "family": "dipole layers between amorphous silica and largely crystalline hafnia", "design": {"dopant": "Be", "codopant": "P", "share": 50}, "added_cations_1e14_per_cm2": {"Be": 3.63, "P": 3.63}, "method": "Learned potentials made this structure. NEP89 quenched the two films, and PET-MAD relaxed them, and then, with every mass set to 25 u, melted the middle of the stack at 5000 K, held it at 3200 K for 4.5 ps, cooled it to 1400 K in 9 ps and then to 100 K, and relaxed it. r²SCAN at 500 eV (PAW, Γ point, dipole correction) then relaxed it for up to 12 steps, towards 0.12 eV/Å. Atoms tagged 0 stayed where the potentials put them, and those tagged 2 moved as one body. The undoped stacks' and crystalline oxides' values were calculated beforehand in the DFT code, with the same PAW files. A threshold shift is the vacuum step of a blank, which is the same stack with a layer of HfO₂, less this stack's. In trials with P alone, no chain of bonds joined the silica to the hafnia in 3 of 16 cells. The shift of such a cell is that of two separate faces with the oxide between them, and not of a bonded gate stack.", "check_against_measurements": "This method missed its check: for six elements, differences between mean shifts were 0.32 V off, where 0.25 was allowed and predicting no change gives 0.44. That supports a large change's direction, and not its size. The other quantities are unchecked. No measured shift was compared for Be. No measured shift was compared for P.", "limits": "There is no silicon channel, gate metal or fixed charge, and the layer was put at the interface by hand. The potentials have no explicit long-range electrostatics. PET-MAD's energies favour large dipoles more than r²SCAN's do, so it probably exaggerates differences between layers. The slab's free faces can set its gap. The melt's height is fixed by an assumed volume for each oxide, which the added thickness mostly repeats.", "note": "This is one small glass. Its step scatters from glass to glass by 0.6 to 1.2 V, depending on the layer, so only the mean of many is a prediction. A state's shares are as the DFT code divides it among the atoms, and another division would give other shares.", "zero_of_the_shifts": "The blank only adds HfO₂ to HfO₂, which should shift nothing, yet its vacuum step lies 0.26 ± 0.05 V from that of the stack with no layer, for an unknown cause. So the zero of these shifts is unsure by about that much, and those from the blank were mostly more negative than the measured ones. This layer's mean shift is negative from the blank and positive from the stack with no layer, so the calculation doesn't show which way it moves a threshold.", "threshold_shift_of_all_cells_V": {"mean": -0.254, "standard_error": 0.106, "cells": 126, "mean_from_the_stack_with_no_layer": 0.026}, "r2SCAN": {"vacuum_step_hafnia_less_silica_eV": -1.548, "slab_gap_eV": 4.162, "highest_filled_state_shares": {"O": 0.94, "Si": 0.03, "Hf": 0.0, "Be": 0.02, "P": 0.01}, "lowest_empty_state_shares": {"O": 0.44, "Si": 0.0, "Hf": 0.56, "Be": 0.0, "P": 0.0}, "threshold_shift_V": 0.023, "largest_force_left_eV_per_angstrom": 0.104, "dopants": {"Be": {"effective_coordination_number": 3.07, "oxygen_bond_angstrom": 1.571, "share_of_its_oxygens_on_Si": 0.58, "share_of_its_oxygens_on_Hf": 0.42}, "P": {"effective_coordination_number": 3.95, "oxygen_bond_angstrom": 1.534, "share_of_its_oxygens_on_Si": 0.13, "share_of_its_oxygens_on_Hf": 0.67}}, "Si_O_Si_bridges": 41, "oxygens_on_one_Si": 14, "O_O_bonds": 0}, "structure_from_the_learned_potentials": {"cell_angstrom": [10.5, 10.5, 29.0], "elements": "O Si Si O O O Si O O O O Si O Si Si O Si Si O O O Si Si O O O O O O O O O Si O O O Si Si O O O Si O O O O Si O Si O Si O O O O Si O O Si Si O O Si Si O O Si O Si O O O Hf O O Hf O O Hf O O O Hf Hf Hf O O Hf O O Hf O O Hf O O O Hf O O O O O O Hf Hf O O O O O O O O O O O Hf Hf O O O O O O Hf Hf O O Hf O O Hf Hf Hf O O O O Hf O Hf Hf Hf O Be O P Be O O O O O O Be Be P O O O P O O P O", "tags": "1101111001111010111110111011011110010100000000110000011001111100100100001221221122211221221112221111111221112112122212211121221222112222211112211111111111111111111111", "positions_angstrom": [[1.692, 2.586, 9.403], [2.022, 8.102, 9.37], [0.545, 3.571, 8.872], [0.062, 0.851, 10.373], [10.003, 3.841, 10.189], [5.998, 1.133, 12.726], [3.331, 2.998, 12.74], [4.433, 6.752, 5.285], [5.133, 9.379, 5.781], [7.332, 7.476, 11.777], [4.864, 5.492, 9.529], [8.722, 6.692, 11.307], [5.462, 7.41, 13.795], [8.955, 9.348, 6.921], [5.948, 9.567, 16.456], [5.259, 4.156, 5.341], [0.851, 7.907, 12.125], [6.982, 7.709, 13.449], [9.812, 7.472, 12.195], [5.567, 2.001, 10.146], [8.623, 5.19, 11.852], [8.358, 6.497, 8.175], [3.946, 9.796, 10.825], [4.743, 3.376, 11.992], [2.11, 2.22, 11.935], [4.256, 7.725, 7.722], [8.911, 6.684, 9.704], [1.034, 8.459, 10.609], [6.817, 6.023, 8.099], [3.783, 2.276, 14.053], [1.171, 9.359, 18.201], [5.387, 9.888, 14.932], [6.11, 0.677, 9.395], [9.848, 2.943, 7.898], [9.446, 10.3, 8.135], [3.879, 9.45, 12.406], [4.066, 5.213, 5.719], [1.616, 1.466, 10.572], [5.896, 3.523, 7.751], [5.955, 1.586, 5.826], [10.474, 4.151, 5.608], [6.244, 3.152, 6.205], [1.408, 8.662, 7.958], [2.59, 8.597, 5.718], [10.284, 9.016, 5.996], [8.441, 7.936, 7.495], [6.017, 2.352, 11.705], [7.718, 0.943, 9.432], [6.064, 0.06, 6.439], [7.864, 3.404, 6.019], [1.165, 8.214, 6.425], [2.559, 4.74, 5.271], [1.379, 4.453, 7.774], [8.682, 9.528, 10.71], [2.832, 0.4, 10.363], [1.242, 4.994, 6.223], [0.971, 6.608, 6.254], [2.384, 6.527, 9.151], [8.468, 3.923, 10.846], [9.173, 0.169, 9.696], [5.533, 9.998, 10.413], [7.356, 4.26, 9.732], [9.262, 3.897, 6.683], [3.867, 6.323, 8.512], [3.476, 8.552, 9.931], [5.434, 0.229, 7.939], [4.122, 8.143, 6.124], [1.317, 8.73, 13.437], [6.134, 4.733, 8.812], [9.126, 5.378, 7.325], [7.634, 10.082, 6.282], [3.843, 5.244, 7.318], [1.96, 0.466, 19.322], [5.504, 7.686, 21.912], [5.502, 10.409, 21.719], [9.458, 6.068, 15.485], [9.003, 7.685, 21.911], [7.255, 5.199, 23.673], [3.792, 8.466, 14.098], [8.521, 6.171, 17.414], [9.006, 10.409, 21.719], [0.252, 2.759, 23.723], [9.003, 3.906, 23.3], [9.065, 5.441, 19.425], [9.069, 2.276, 19.093], [3.752, 5.2, 23.674], [9.001, 2.435, 21.911], [9.821, 9.097, 17.323], [3.752, 8.008, 23.726], [7.253, 2.758, 23.729], [8.294, 9.693, 19.914], [0.212, 1.2, 20.104], [2.978, 6.581, 14.275], [9.004, 9.156, 23.302], [0.254, 8.008, 23.725], [0.254, 10.45, 23.676], [8.037, 6.949, 14.371], [2.964, 8.298, 17.592], [5.71, 5.813, 17.984], [7.227, 6.372, 19.998], [7.648, 3.832, 19.549], [8.519, 2.763, 17.203], [2.219, 6.584, 17.994], [0.252, 5.2, 23.674], [2.004, 3.906, 23.3], [6.891, 7.356, 18.071], [9.001, 8.126, 18.887], [3.847, 5.874, 20.089], [7.253, 10.448, 23.676], [6.495, 8.983, 19.437], [3.667, 3.323, 16.502], [9.005, 5.159, 21.716], [4.922, 3.06, 18.699], [2.004, 10.408, 21.719], [5.504, 5.16, 21.717], [5.504, 2.435, 21.913], [7.272, 1.054, 20.047], [5.504, 3.906, 23.3], [7.253, 6.571, 22.2], [7.623, 2.828, 11.714], [10.25, 3.861, 19.3], [0.274, 6.34, 20.09], [2.004, 2.434, 21.911], [8.972, 0.168, 18.346], [3.753, 2.759, 23.726], [3.753, 1.319, 22.202], [5.739, 4.764, 19.6], [7.254, 8.007, 23.727], [2.002, 5.159, 21.717], [2.003, 9.155, 23.301], [2.492, 3.579, 18.744], [10.462, 7.848, 15.849], [0.252, 6.57, 22.199], [5.504, 9.156, 23.302], [0.252, 1.32, 22.201], [2.003, 7.686, 21.909], [3.753, 10.45, 23.677], [7.457, 8.886, 16.634], [0.524, 1.518, 17.572], [2.007, 5.355, 19.526], [2.544, 8.894, 15.692], [7.252, 1.32, 22.202], [3.753, 6.571, 22.199], [5.267, 0.199, 19.396], [5.754, 0.31, 17.46], [6.153, 10.466, 13.614], [10.019, 2.176, 15.333], [0.593, 1.256, 16.078], [7.619, 9.143, 11.654], [3.179, 1.36, 17.886], [0.142, 10.307, 15.717], [8.471, 4.182, 15.062], [2.529, 4.404, 13.14], [1.736, 6.499, 12.138], [10.363, 4.409, 16.522], [1.011, 8.872, 15.029], [3.173, 2.373, 15.382], [9.302, 3.405, 16.062], [0.612, 5.662, 14.213], [3.704, 1.208, 20.21], [7.192, 9.35, 13.171], [3.586, 2.852, 17.937], [1.907, 1.502, 15.436], [3.598, 9.461, 19.115], [1.951, 5.76, 13.508], [5.04, 8.277, 17.01]]}, "structure_after_r2SCAN": {"cell_angstrom": [10.5, 10.5, 29.0], "elements": "O Si Si O O O Si O O O O Si O Si Si O Si Si O O O Si Si O O O O O O O O O Si O O O Si Si O O O Si O O O O Si O Si O Si O O O O Si O O Si Si O O Si Si O O Si O Si O O O Hf O O Hf O O Hf O O O Hf Hf Hf O O Hf O O Hf O O Hf O O O Hf O O O O O O Hf Hf O O O O O O O O O O O Hf Hf O O O O O O Hf Hf O O Hf O O Hf Hf Hf O O O O Hf O Hf Hf Hf O Be O P Be O O O O O O Be Be P O O O P O O P O", "tags": "1101111001111010111110111011011110010100000000110000011001111100100100001221221122211221221112221111111221112112122212211121221222112222211112211111111111111111111111", "positions_angstrom": [[1.676, 2.56, 9.361], [2.004, 8.079, 9.354], [0.545, 3.571, 8.872], [0.023, 0.85, 10.369], [10.003, 3.839, 10.195], [5.916, 1.155, 12.655], [3.281, 3.0, 12.7], [4.433, 6.752, 5.285], [5.133, 9.379, 5.781], [7.207, 7.443, 11.671], [4.866, 5.496, 9.531], [8.636, 6.685, 11.287], [5.212, 7.399, 13.647], [8.955, 9.348, 6.921], [5.605, 9.625, 16.27], [5.259, 4.156, 5.341], [0.754, 7.859, 12.06], [6.738, 7.677, 13.318], [9.705, 7.483, 12.186], [5.534, 2.034, 10.108], [8.588, 5.188, 11.845], [8.358, 6.497, 8.175], [3.906, 9.816, 10.789], [4.691, 3.411, 11.966], [2.056, 2.249, 11.882], [4.256, 7.725, 7.722], [8.908, 6.68, 9.7], [0.965, 8.399, 10.555], [6.817, 6.023, 8.099], [3.698, 2.208, 13.988], [0.754, 9.358, 17.982], [5.081, 9.918, 14.749], [6.088, 0.699, 9.386], [9.848, 2.943, 7.898], [9.446, 10.3, 8.135], [3.808, 9.507, 12.366], [4.066, 5.213, 5.719], [1.577, 1.459, 10.54], [5.896, 3.523, 7.751], [5.955, 1.586, 5.826], [10.474, 4.151, 5.608], [6.244, 3.152, 6.205], [1.408, 8.662, 7.958], [2.59, 8.597, 5.718], [10.284, 9.016, 5.996], [8.441, 7.936, 7.495], [5.965, 2.388, 11.672], [7.694, 0.961, 9.415], [6.064, 0.06, 6.439], [7.864, 3.404, 6.019], [1.165, 8.214, 6.425], [2.559, 4.74, 5.271], [1.379, 4.453, 7.774], [8.614, 9.54, 10.701], [2.796, 0.407, 10.312], [1.242, 4.994, 6.223], [0.971, 6.608, 6.254], [2.382, 6.51, 9.145], [8.459, 3.917, 10.84], [9.137, 0.168, 9.689], [5.502, 10.016, 10.396], [7.366, 4.259, 9.712], [9.262, 3.897, 6.683], [3.867, 6.323, 8.512], [3.443, 8.543, 9.938], [5.434, 0.229, 7.939], [4.122, 8.143, 6.124], [1.232, 8.727, 13.333], [6.134, 4.733, 8.812], [9.126, 5.378, 7.325], [7.634, 10.082, 6.282], [3.843, 5.244, 7.318], [1.476, 0.541, 18.998], [5.0, 7.711, 21.648], [4.998, 10.434, 21.454], [9.218, 6.044, 15.324], [8.499, 7.71, 21.646], [6.751, 5.224, 23.409], [3.556, 8.485, 14.023], [8.147, 6.177, 17.196], [8.502, 10.434, 21.454], [-0.252, 2.784, 23.459], [8.499, 3.932, 23.036], [8.591, 5.446, 19.195], [8.539, 2.307, 18.894], [3.248, 5.225, 23.409], [8.497, 2.46, 21.646], [9.399, 9.134, 17.061], [3.248, 8.033, 23.461], [6.749, 2.783, 23.464], [7.844, 9.731, 19.633], [-0.276, 1.23, 19.834], [2.762, 6.583, 14.328], [8.5, 9.181, 23.038], [-0.25, 8.033, 23.46], [-0.25, 10.475, 23.411], [7.79, 6.919, 14.243], [2.545, 8.264, 17.435], [5.251, 5.88, 17.717], [6.753, 6.412, 19.737], [7.149, 3.863, 19.297], [8.134, 2.74, 16.964], [1.721, 6.55, 17.764], [-0.252, 5.225, 23.409], [1.5, 3.931, 23.035], [6.481, 7.382, 17.812], [8.575, 8.179, 18.623], [3.336, 5.838, 19.804], [6.749, 10.474, 23.411], [6.057, 9.019, 19.168], [3.17, 3.397, 16.287], [8.501, 5.184, 21.451], [4.476, 3.124, 18.452], [1.5, 10.433, 21.454], [5.0, 5.185, 21.453], [5.0, 2.46, 21.648], [6.808, 1.086, 19.796], [5.0, 3.931, 23.036], [6.749, 6.596, 21.935], [7.577, 2.838, 11.696], [9.776, 3.865, 19.076], [-0.207, 6.351, 19.831], [1.5, 2.459, 21.646], [8.56, 0.22, 18.084], [3.249, 2.784, 23.462], [3.249, 1.344, 21.937], [5.24, 4.832, 19.333], [6.75, 8.033, 23.463], [1.498, 5.184, 21.452], [1.5, 9.18, 23.036], [2.009, 3.474, 18.535], [10.16, 7.856, 15.66], [-0.252, 6.595, 21.935], [5.0, 9.181, 23.038], [-0.252, 1.345, 21.936], [1.499, 7.711, 21.644], [3.249, 10.475, 23.412], [7.109, 8.928, 16.401], [0.284, 1.458, 17.281], [1.484, 5.292, 19.26], [2.242, 8.956, 15.587], [6.748, 1.345, 21.937], [3.249, 6.596, 21.935], [4.769, 0.24, 19.138], [5.417, 0.371, 17.252], [5.901, 10.427, 13.457], [9.665, 2.153, 15.124], [0.292, 1.244, 15.78], [7.497, 9.131, 11.579], [2.891, 1.333, 17.593], [-0.167, 10.297, 15.433], [8.173, 4.178, 14.837], [2.472, 4.388, 13.173], [1.63, 6.448, 12.126], [10.02, 4.356, 16.375], [0.758, 8.899, 14.887], [2.871, 2.339, 15.192], [8.956, 3.386, 15.856], [0.444, 5.578, 14.148], [3.196, 1.258, 19.946], [6.967, 9.314, 13.063], [3.151, 2.859, 17.696], [1.564, 1.532, 15.072], [3.169, 9.479, 18.898], [1.815, 5.719, 13.515], [4.671, 8.339, 16.79]]}, "run_times": ["melt and quench of 2 cells with the learned potential PET-MAD, 64 runs (166 atoms): 2,256 to 5,092 s each on 4 vCPUs (AMD EPYC, Intel Xeon).", "r²SCAN relaxation, 126 runs (166 atoms): 120 to 810 s each on 16 vCPUs (AMD EPYC, Intel Xeon).", "HSE06 single point, 4 runs (166 atoms): 592 to 668 s each on 16 vCPUs (AMD EPYC, Intel Xeon)."]}